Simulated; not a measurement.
{"subject": "Segregation of P in place of Co to the coincidence interface of Si-terminated CoSi2(111) with Ru(0001)", "series": ["Guests in place of Co at the coincidence interface of Si-terminated CoSi2(111) with Ru(0001), in which the guest changes", "P in place of Co at the interfaces of CoSi2 (fluorite), in which the other material or the faces that meet changes"], "method": "Plane-wave PAW r²SCAN, at a cutoff of 510 eV, with no spin–orbit coupling, zero-point energy or entropy. The periodic cell has 157 sites and one guest for every 0.86 nm² of the interface, 9.9 Å from its images. Its size is fixed, and its second interface, whose atoms are held, is 15.3 Å away across the CoSi2. The learned potential PET-MAD proposed forms at the interface from 30 starts. r²SCAN relaxed 3 of those forms, mostly the likeliest to be lowest. The perfect crystal, in a cell of 96 sites, was searched likewise. Throughout, the perfect crystal included, the guest replaces one Co atom. It may prefer another sort of site, which isn't compared here. A guest beside a vacancy wasn't tried, and a large one may lie lower there. Nor was it tried on the sites of the Ru or inside that, where it may lie lower. Relaxations ran to 0.015 eV/Å, looser than the program's default, on 4 k-points with a Gaussian smearing of 0.25 eV. Each energy is a single point on 27 k-points, at a smearing of 0.15 eV, with a search for lower electronic states, extrapolated to no smearing. In those the program solves a few k-points and interpolates to the rest, which isn't its default, and the search's trials take a coarser mesh. The other cells' meshes are about as dense. The other methods are such single points on r²SCAN's lowest structures, scaled to their own volume of CoSi2: PBEsol (390 eV, lengths × 0.9993) and RPBE (390 eV, lengths × 1.0144). Neighbours are an element's atoms up to 1.25 times as far as its nearest. A segregation energy is a form's energy less that of the guest's lowest form in the perfect crystal, so a negative one means that the interface binds it. Whether the guest would dissolve or precipitate isn't tested.", "known_errors": "In our tests on 6 cases at interfaces, twice the area moved the lowest segregation energy by 0.04 eV on average (8% of the mean size, and at most 0.11 eV), and the change in the work of separation by 0.07 eV on average (8% of the mean size, and at most 0.18 eV). Harder searches on other potentials found a form over 0.05 eV lower, in the bulk or at the interface, in none of 20 random cases, and on the faces in 4 of 20. None of those tests had a compound wire or SiO2. ", "lab_check": "Too few measurements could be compared to pass or fail our segregation energies at interfaces. Against the only one, a loosely measured enthalpy at Al's interface with Al₂O₃, r²SCAN bound the guest too weakly, by 57% of the measured size.", "clean_interface": {"method": "r²SCAN", "surface_cells_of_wire_and_partner": [7, 13], "angle_between_their_shortest_lattice_vectors_deg": 5.2, "wire_strain_percent": 0, "partner_principal_strains_percent": [2.0, 2.0], "wire_thickness_A": 15.3, "partner_thickness_A": 8.5, "wire_atoms_in_a_full_layer": 21, "wire_atoms_added_at_the_interface": 0, "wires_outer_layers": [{"atoms": 21, "spacing_from_the_partners_first_layer_A": 2.6}], "pairs_across_the_interface": {"Co-Ru": {"shortest_A": 2.7, "within_3.26_A": {"pairs_per_nm2": 17.5, "mean_A": 2.77}}, "Si-Ru": {"shortest_A": 2.28, "within_3.08_A": {"pairs_per_nm2": 29.2, "mean_A": 2.61}}}, "a_layer_of_the_wire": "It has 3 planes, over which its values are means. The outermost plane is 1.89 Å from the partner's first layer.", "work_of_separation_J_m2": 3.85, "work_of_parting_one_layer_within_the_wire_J_m2": 3.13, "found_by": "learned potentials' searches over translations and the number of the wire's formula units, with the lowest forms relaxed in r²SCAN. The orientation and termination were chosen, and the interface was kept sharp."}, "in_the_perfect_crystal": [{"form": "in place of Co", "r²SCAN": {"site_without_the_guest": {"neighbours": "8 Si at a mean 2.30 Å", "Voronoi_volume_A3": 10.6}, "guest_to_neighbours_A": {"Si": [2.45, 2.45, 2.46, 2.46, 2.46, 2.46, 2.46, 2.46]}, "guest_Voronoi_volume_A3": 12.8, "largest_move_of_the_host_A": 0.15, "guest_Bader_charge_e": -1.69}}], "at_the_interface": [{"form": "in place of Co, 1.3 Å from the plane (the roomiest site)", "such_places_per_nm2": 1.17, "r²SCAN": {"site_without_the_guest": {"neighbours": "7 Si at a mean 2.44 Å and 3 Ru at a mean 2.82 Å", "Voronoi_volume_A3": 12.8}, "guest_off_that_site_A": 0.33, "guest_to_neighbours_A": {"Ru": [2.54, 2.55, 2.55], "Si": [2.64, 2.65, 2.65, 2.69, 2.69, 2.69, 3.16]}, "guest_Voronoi_volume_A3": 15.0, "largest_move_of_the_host_A": 0.35, "guest_Bader_charge_e": -0.59, "segregation_energy_eV": -0.4}}, {"form": "in place of Co, 1.8 Å from the plane (the tightest site)", "such_places_per_nm2": 3.5, "r²SCAN": {"site_without_the_guest": {"neighbours": "7 Si at a mean 2.26 Å and 1 Ru at a mean 2.73 Å", "Voronoi_volume_A3": 10.6}, "guest_to_neighbours_A": {"Si": [2.34, 2.36, 2.41, 2.43, 2.47, 2.48, 2.52], "Ru": [2.44]}, "guest_Voronoi_volume_A3": 12.5, "largest_move_of_the_host_A": 0.27, "guest_Bader_charge_e": -1.57, "segregation_energy_eV": 0.1}}, {"form": "in place of Co, 1.4 Å from the plane", "such_places_per_nm2": 3.5, "r²SCAN": {"site_without_the_guest": {"neighbours": "7 Si at a mean 2.35 Å and 3 Ru at a mean 2.77 Å", "Voronoi_volume_A3": 11.2}, "guest_off_that_site_A": 0.43, "guest_to_neighbours_A": {"Si": [2.35, 2.43, 2.46, 2.52, 2.56], "Ru": [2.38, 2.47]}, "guest_Voronoi_volume_A3": 13.2, "largest_move_of_the_host_A": 0.5, "guest_Bader_charge_e": -1.07, "segregation_energy_eV": 0.42}}], "lowest_form": {"segregation_energy_eV": {"r²SCAN": -0.4, "PBEsol": -0.58, "RPBE": -0.48}, "agreement": "The methods agree on the sign. In r²SCAN, PBEsol and RPBE the interface binds the guest. They span 0.18 eV, or 31% of the largest."}, "cohesion": {"method": "The cell is parted between its two materials by 13 Å of vacuum, with a dipole correction, and relaxed. The change in the work of separation is the guest's energy on the faces less that in its lowest form at the interface (Rice and Wang's measure), so a positive one strengthens it and a negative one embrittles it. This is ideal brittle parting, with no plasticity, and it matters only as far as the guest gathers there. r²SCAN relaxed 3 of the potential's forms on the faces. The two materials stay joined at the cell's second interface.", "lab_check": "This sort missed its lab check, of the sign of a guest's effect on adhesion. With the guest in the lowest form that counted on either face, r²SCAN (in some cases r²SCAN+rVV10) had the right sign in 12 of 13 cases where it lowers a measured adhesion, and in 6 of 11 where it raises one (3 of 11 before we found values on oxides' faces unsound, and stopped counting them). With the guest kept on the wire's face those were 9 of 13 and 9 of 11. Most of the measurements are loose, and a bare face can be far more reactive than a real one.", "with_the_guest_on_the_face_of_the_wire": {"form": "in place of Co, 0.3 Å beneath the outermost plane of the face of CoSi2", "r²SCAN": {"site_without_the_guest": {"neighbours": "7 Si at a mean 2.29 Å"}, "guest_off_that_site_A": 0.38, "guest_to_neighbours_A": {"Si": [2.39, 2.39, 2.39, 2.53, 2.53, 2.53, 2.76]}, "largest_move_of_the_host_A": 0.23, "guest_Bader_charge_e": -1.35, "change_in_work_function_eV": -0.3, "segregation_energy_eV": -1.5}, "change_in_work_of_separation_eV_per_guest": {"r²SCAN": -1.1, "PBEsol": -0.83, "RPBE": -0.86}, "at_this_coverage": {"r²SCAN": {"J_m2": -0.21, "percent_of_the_clean_work": -5.3}}, "agreement": "The methods agree on the sign. In r²SCAN, PBEsol and RPBE it lowers the work of this parting, which isn't the easiest. They span 0.27 eV, or 25% of the largest."}, "with_the_guest_on_the_face_of_the_other_material": {"form": "1.5 Å beyond the outermost plane of the face of Ru, with one Co site left empty on the other face", "r²SCAN": {"site_without_the_guest": {"neighbours": "7 Si at a mean 2.29 Å"}, "guest_to_neighbours_A": {"Ru": [2.28, 2.28, 2.28]}, "largest_move_of_the_host_A": 0.17, "guest_Bader_charge_e": -0.2, "change_in_work_function_eV": 0.15, "segregation_energy_eV": -2.28}, "change_in_work_of_separation_eV_per_guest": {"r²SCAN": -1.88, "PBEsol": -1.49, "RPBE": -1.6}, "at_this_coverage": {"r²SCAN": {"J_m2": -0.35, "percent_of_the_clean_work": -9.1}}, "agreement": "The methods agree on the sign. In r²SCAN, PBEsol and RPBE it lowers the work of separation of the interface. They span 0.39 eV, or 21% of the largest."}, "notes_on_the_results": {"doubts": ["The clean CoSi2 parts more easily within itself, so this isn't where the joint would break, and its own atoms may also gain by staying on the other face."]}}, "structure": {"about": "The lowest form at the interface, relaxed in r²SCAN, in Å, from the guest outwards. The interface is normal to z.", "cell": [[9.396, 3.255, 0.0], [-7.517, 6.51, 0.0], [5.638, -1.085, 23.791]], "atoms": "P 0.00 0.00 0.00; Ru 1.38 -0.59 2.05; Ru -1.21 -0.89 2.06; Ru -0.17 1.50 2.06; Si 0.01 -2.19 -1.47; Si -1.90 1.10 -1.48; Si 1.90 1.11 -1.48; Si 2.37 -1.27 0.14; Si -0.08 2.68 0.14; Si -2.29 -1.41 0.15; Si 0.00 0.01 -3.16; Ru 0.37 -3.16 1.97; Ru -2.93 1.26 1.97; Ru 2.55 1.91 1.97; Co 1.80 -3.31 -0.50; Co -3.77 0.10 -0.50; Co 1.97 3.22 -0.50; Co -1.94 -3.25 -0.93; Co 3.79 -0.05 -0.93; Co -1.85 3.31 -0.93; Co 0.03 -2.13 -3.75; Co -1.86 1.05 -3.75; Co 1.84 1.10 -3.75; Si -0.22 -4.32 0.00; Si -3.63 2.36 0.00; Si 3.86 1.97 0.00; Ru 0.18 -1.64 4.08; Ru 1.33 0.98 4.08; Ru -1.51 0.67 4.08; Ru 4.13 -0.38 1.79; Ru 2.99 -2.93 1.93; Ru -4.04 -1.11 1.93; Ru 1.05 4.06 1.93; Si -3.80 -2.15 -1.66; Si 3.77 -2.21 -1.66; Si 0.04 4.38 -1.66; Si 1.87 -3.27 -2.95; Si -3.76 0.02 -2.95; Si 1.90 3.26 -2.95; Si -1.89 -3.25 -3.16; Si 3.76 0.00 -3.16; Si -1.87 3.27 -3.16; Si -1.87 -1.09 -4.63; Si 1.88 -1.07 -4.63; Si -0.01 2.17 -4.63; Ru -2.62 -1.89 3.99; Ru 2.95 -1.32 3.99; Ru -0.32 3.23 3.99; Si 5.64 -1.08 -0.03; Ru -1.01 -4.09 3.98; Ru 4.05 1.17 3.98; Ru -3.04 2.93 3.98; Co -3.76 -2.11 -3.87; Co 3.72 -2.19 -3.87; Co 0.05 4.32 -3.87; Ru 1.76 -3.89 4.02; Ru -4.25 0.43 4.03; Ru 2.50 3.48 4.02; Ru -5.64 1.09 1.31; Si -5.64 1.09 -1.46; Ru 1.50 -0.66 6.01; Ru -1.33 -0.96 6.01; Ru -0.17 1.65 6.01; Si -3.76 2.14 -4.57; Si 0.01 -2.17 -6.10; Si -1.88 1.08 -6.10; Si 1.88 1.10 -6.10; Ru 5.78 -2.73 1.79; Co -5.64 1.09 -3.73; Ru 0.32 -3.22 6.11; Ru 2.63 1.90 6.11; Ru -2.95 1.34 6.11; Ru 5.64 -1.08 3.92; Ru 6.99 -0.13 1.80; Co -1.86 -1.07 -6.90; Co 1.87 -1.07 -6.90; Co 0.00 2.16 -6.90; Si -5.67 -1.05 -4.57; Si 5.64 -1.08 -4.61; Ru 3.04 -2.91 6.12; Ru -4.05 -1.17 6.12; Ru 4.25 -0.42 6.09; Ru 1.01 4.10 6.12; Si -3.76 -2.16 -6.15; Si 3.75 -2.17 -6.16; Si 0.01 4.34 -6.15; Si 0.00 0.01 -7.69; Co -3.77 2.16 -6.86; Ru 0.16 -1.48 8.02; Ru -1.37 0.61 8.02; Ru 1.21 0.89 8.02; Si -5.64 1.09 -6.07; Ru -5.64 1.09 6.18; Si -1.87 -3.25 -7.61; Si 3.75 0.02 -7.61; Si -1.88 3.25 -7.61; Si -3.76 0.01 -7.66; Ru -2.53 -1.89 8.13; Ru 2.91 -1.24 8.13; Ru -0.37 3.15 8.13; Ru 5.76 -2.61 6.09; Co -5.64 -1.06 -6.86; Co 5.64 -1.08 -6.88; Si -7.48 2.19 -4.57; Ru 4.00 1.14 8.17; Ru 6.90 -0.21 6.09; Ru 1.73 -3.76 8.28; Ru -4.13 0.39 8.28; Ru 2.40 3.39 8.28; Si -1.88 -1.04 -9.19; Si 1.85 -1.10 -9.19; Si 0.04 2.16 -9.19; Co 0.00 0.00 -10.01; Ru 4.54 -3.61 8.17; Si -5.64 3.26 -7.66; Si -3.79 2.17 -9.15; Si 0.04 -2.39 10.10; Si -2.09 1.16 10.10; Si 2.05 1.24 10.10; Co -7.50 2.17 -6.86; Co 0.00 0.01 10.40; Ru 5.64 -1.08 8.74; Co -1.84 -3.23 -9.89; Co 3.72 0.03 -9.89; Co -1.88 3.21 -9.89; Co -3.77 0.05 -9.99; Si -7.52 0.01 -7.66; Si -5.62 -1.05 -9.15; Si 5.64 -1.08 -9.16; Si 3.64 -2.35 10.07; Si 0.02 -2.15 -10.79; Si -1.88 1.07 -10.79; Si 1.86 1.10 -10.79; Co 3.78 -0.09 10.56; Si -3.76 -2.16 -10.60; Si 5.54 1.28 10.07; Co 1.85 -3.30 10.97; Si -5.64 1.09 10.08; Co -3.79 0.06 10.97; Co 1.94 3.26 10.97; Si -1.85 -1.07 11.52; Si 1.85 -1.06 11.52; Si 0.00 2.15 11.52; Ru 8.38 -0.77 8.17; Co -5.67 3.23 -9.99; Si -7.50 2.15 -9.15; Si -3.76 4.35 -10.60; Si -5.64 1.09 -10.84; Co 5.71 -3.18 10.56; Si 3.79 2.13 11.67; Co -7.47 -0.01 -9.99; Si 7.73 -2.17 10.07; Si 5.64 -1.08 11.54; Co 7.42 0.03 10.56; Si 3.78 -4.29 11.67; Si -9.39 1.09 -10.60; Si 9.34 -1.09 11.67"}, "run_times": ["relaxations with the learned potential PET-MAD, which propose the guest's sites, 3 runs (96 to 157 atoms): 59 to 410 s each on 16 vCPUs (AMD EPYC).", "r²SCAN relaxation, 8 runs (96 to 157 atoms): 70 to 714 s each on 8 vCPUs (AMD EPYC, Intel Xeon).", "r²SCAN single point, with a search for lower electronic states, in the DFT code, 2 runs (96 atoms): 358 to 477 s each on 8 vCPUs (AMD EPYC).", "PBEsol stresses of the perfect crystal, for its lattice, in the DFT code (3 atoms): 6 s on 16 vCPUs (AMD EPYC).", "PBEsol single point, with a search for lower electronic states, in the DFT code, 2 runs (96 atoms): 156 to 176 s each on 8 vCPUs (AMD EPYC).", "RPBE stresses of the perfect crystal, for its lattice, in the DFT code (3 atoms): 6 s on 16 vCPUs (AMD EPYC).", "RPBE single point, with a search for lower electronic states, in the DFT code, 2 runs (96 atoms): 163 to 171 s each on 8 vCPUs (AMD EPYC).", "r²SCAN single point, with a search for lower electronic states, in the DFT code, 5 runs (157 atoms): 1,094 to 1,864 s each on 16 vCPUs (AMD EPYC, Intel Xeon).", "PBEsol single point, with a search for lower electronic states, in the DFT code, 3 runs (157 atoms): 26 to 35 s each on one H100.", "PBEsol single point, with a search for lower electronic states, in the DFT code (157 atoms): 26 s on one H200.", "RPBE single point, with a search for lower electronic states, in the DFT code, 3 runs (157 atoms): 28 to 34 s each on one H100.", "RPBE single point, with a search for lower electronic states, in the DFT code (157 atoms): 28 s on one H200.", "r²SCAN relaxation (157 atoms): 15 s on one H200.", "r²SCAN relaxation, 4 runs (157 atoms): 14 to 23 s each on one H100.", "r²SCAN single point, with a search for lower electronic states, in the DFT code, 2 runs (157 atoms): 74 to 82 s each on one H100.", "PBEsol single point, with a search for lower electronic states, in the DFT code (157 atoms): 888 s on 16 vCPUs (Intel Xeon).", "RPBE single point, with a search for lower electronic states, in the DFT code (157 atoms): 1,054 s on 16 vCPUs (Intel Xeon)."]}